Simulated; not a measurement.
{"formula": "Cu4PbP10", "space_group": "R3m", "property": "refractive index and optical absorption", "method": {"name": "r²SCAN by independent particles, moved to HSE06's gap, without excitons, local fields, phonons or spin–orbit coupling", "program": "dft", "known_error": "In our tests on 54 crystals with direct gaps over 1.2 eV, it missed the refractive index measured below the gap by 3% on average, while Abbe numbers were about a quarter too high, and absorption near the edge was often only half the measured."}, "notes": ["Local fields, which are strong in a molecule or a molecular ion, would lower the index most along its bonds, and can halve the birefringence. If p, d or f levels of Pb form a band edge, spin–orbit coupling mixes them, which can brighten a weak or forbidden transition, though not one that parity forbids, and can shrink the spread between polarisations.", "The onsets share the error of HSE06's gap. In our tests on 80 compounds of Cu or Ag, HSE06 missed the measured gap by 0.35 eV on average, and was usually too narrow.", "Coordinates of k are in the reciprocal axes of the conventional cell."], "caution": "Some of these results are doubtful; see the notes after them.", "values": {"refractive_index_at_long_wavelengths": 3.49, "electronic_permittivity": 12.2, "refractive_index_at_589_nm": 4.48, "refractive_index_at_589_nm_by_polarisation": {"across c": 4.54, "along c": 4.36}, "birefringence_at_long_wavelengths": 0.029, "birefringence_at_589_nm": 0.175, "abbe_number": null, "onset_of_direct_absorption_at_1_per_μm_eV": 1.81, "onset_above_band_gap_eV": 0.75, "onset_of_direct_absorption_at_10_per_μm_eV": 2.16, "direct_absorption_at_589_nm_per_μm": 6.5, "efficiency_of_an_ideal_solar_cell_0.5_μm_thick_by_direct_absorption_percent": 13.7}, "structure": {"cell": {"a": 7.345, "c": 17.881}, "sites": [["Cu", "3a", 0, 0, 0], ["Cu", "9b", 0.1466, 0.8534, 0.2115], ["Pb", "3a", 0, 0, 0.4371], ["P", "3a", 0, 0, 0.8729], ["P", "9b", 0.1615, 0.8385, 0.8307], ["P", "9b", 0.1638, 0.8362, 0.7082], ["P", "9b", 0.171, 0.829, 0.3343]], "relaxed_in": "r²SCAN", "starting_structure": "a guess, made by putting other elements into another crystal's structure, and relaxing or resizing it with learned potentials"}, "ground_state": {"method": "r²SCAN", "program": "dft", "energy_above_hull_meV_per_atom": 0, "magnetic_order": "none"}, "notes_on_the_results": {"notes": ["Every transition is moved up by 0.47 eV, which makes the least direct gap 1.61 eV, as in HSE06. The band gap in HSE06 is 1.06 eV, and without phonons nothing is absorbed between the two.", "The transition across r²SCAN's least direct gap, at the zone-boundary point k = (0.5, 0, 0.5), is weak: its Kane energy 2|p|²/m is 0.05 eV, as a mean over polarisations (0.07 across c and 0.00 along c). The first transition at that point whose mean Kane energy is 1 eV or more lies 0.73 eV higher.", "Some polarisation reaches 1 per μm at 1.79 eV, and at 1.91 eV all of them do, a spread of 0.12 eV. By axis, it is first reached at 1.79 eV across c and 1.91 eV along c.", "Up to 9 eV, the mean ε₂, smoothed by 0.1 eV, has peaks of 19 at 4.0 eV and 7.1 at 7.6 eV.", "Light of 589 nm lies above the direct gap, so the index there is the real part of a complex one, which we haven't tested and which can change fast with the wavelength. The mean index rises by 0.1641 from 656 to 486 nm, for an Abbe number of 21.3, which doesn't count, since the crystal absorbs at or near those wavelengths.", "Sunlight (AM1.5G) offers 45.4 mA/cm² above the band gap of 1.06 eV, of which a film 500 nm thick on a mirror, with no reflection at its front, absorbs 20.1 by direct transitions. With only the radiative loss of a perfect absorber with that gap, a film's efficiency would be 13.7%. With so indirect a gap a real film also absorbs with a phonon's help, as silicon does, and could be far more efficient.", "Spin–orbit coupling, which is left out, narrows the band gap by 0.07 eV, but hardly changes the least direct one.", "The remaining notes are on the crystal's structure and ground state.", "At its size, the gap in r²SCAN is typically 20 to 40% too narrow, by our tests, and can be under half the real one."]}, "run_times": {"this_property": ["HSE06 single point with band energies (15 atoms, 4×4×4 k-mesh, bands at 2 k-points): 70 s on 16 vCPUs (Intel Xeon).", "r²SCAN single point with independent-particle optics (15 atoms, 5×5×5 k-mesh, 125 bands, k·p interpolation between the k-points): 2.3 min on 4 vCPUs (Intel Xeon).", "r²SCAN single point with independent-particle optics (15 atoms, 5×5×5 k-mesh, 1 k-point for the optics, 21 empty bands): 66 s on 4 vCPUs (Intel Xeon).", "Together these used 32 vCPU-minutes."]}}